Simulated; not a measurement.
{"formula": "CuRuO3F", "space_group": "P-1", "property": "Bader charges", "method": {"name": "r²SCAN+U (U = 3 eV on Cu), with Bader's analysis of the density", "program": "our DFT code", "known_error": "In our tests on over 100 crystals, our DFT code's and VASP's mean charges of an element differed by 0.01 e in the median, and by about 0.3 e at most, in perchlorates, where our DFT code's match a calculation with all the electrons."}, "notes": ["Sites are numbered by element in the order of the structure's list, and are given only where an element's atoms differ by 0.05 e or more.", "A Bader charge is not an oxidation state: in a salt it's usually smaller, and in an alloy it also counts how the atoms share the space.", "Our own script averages the atoms' charges, and gives any maximum of the density on a bond between two like atoms of a non-metal or metalloid to those atoms.", "The remaining notes are on the crystal's structure and ground state.", "r²SCAN+U can choose the wrong magnetic order, or give one to a crystal that really has none.", "Where Cu is beyond divalent, the gap and the moments can be false: r²SCAN with a U gave both to LaCuO₃, whose films are paramagnetic metals (Wang et al., arXiv:2504.07369, 2025)."], "caution": "The crystal's structure or ground state is in some doubt; see the notes after the results.", "structure": {"cell": {"a": 3.778, "b": 6.376, "c": 6.448, "alpha": 65.89, "beta": 86.76, "gamma": 82.18}, "sites": [["Cu", "2i", 0.2142, 0.3521, 0.2022], ["Ru", "2i", 0.2419, 0.1544, 0.7992], ["O", "2i", 0.1933, 0.4026, 0.8878], ["O", "2i", 0.2476, 0.9151, 0.141], ["O", "2i", 0.2312, 0.3258, 0.5021], ["F", "2i", 0.3297, 0.86, 0.7372]], "relaxed_in": "r²SCAN+U (U = 3 eV on Cu)", "starting_structure": "a calculated one from the Open Quantum Materials Database"}, "values": {"mean_charges_e": {"Cu": 1.3, "Ru": 2.13, "O": -0.91, "F": -0.7}, "charges_of_unlike_sites_e": {"O1": -0.97, "O2": -0.98, "O3": -0.78}, "mean_basin_volumes_Å3": {"Cu": 10.2, "Ru": 10.2, "O": 12.3, "F": 12.7}}, "ground_state": {"method": "r²SCAN+U", "program": "our DFT code", "energy_above_hull_meV_per_atom": 81, "magnetic_order": "antiferromagnetic"}, "notes_on_the_results": {"notes": ["The remaining notes are on the crystal's structure and ground state.", "The crystal has moments on Ru, which has no U, and in our tests on such compounds the gap in r²SCAN+U was typically a third of HSE06's.", "The ground state leaves out spin–orbit coupling, which is strong on Ru, and can change or remove the moments, and with them the order and any gap."]}, "run_times": {"this_property": ["Our DFT code, r²SCAN+U single point with Bader charges (24 atoms, 150 k-points, spin-polarised): 48 s on 16 vCPUs (AMD EPYC)."]}}